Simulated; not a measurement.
{"formula": "ZrSe2", "space_group": "P-3m1", "property": "relaxed structure and ground state", "method": {"name": "revPBE+D3", "program": "dft", "in_general": "The crystal is relaxed with density functional theory in a plane-wave PAW code, using revPBE+D3, with spin. That is revPBE, a GGA functional, with the D3(BJ) correction for dispersion forces. DFT starts from a learned potential's guess (PET-MAD or PET-OMat) where that lies near the starting structure, and from the starting structure too where the guess goes far. A few collinear magnetic orders are tried wherever a moment survives, and the relaxation keeps the starting symmetry unless such an order lowers it. All this is at 0 K, for perfectly ordered crystals, without zero-point energy, spin–orbit coupling or a Hubbard U."}, "structure": {"cell": {"a": 3.708, "c": 5.91}, "sites": [["Zr", "1a", 0, 0, 0], ["Se", "2d", "1/3", "2/3", 0.2719]], "relaxed_in": "revPBE+D3", "starting_structure": "a calculated one from the Materials Project", "before_relaxation": {"space_group": "P-3m1", "cell": {"a": 3.811, "c": 6.4}, "sites": [["Zr", "1a", 0, 0, 0], ["Se", "2d", "1/3", "2/3", 0.2441]]}}, "values": {"volume_Å3_per_atom": 23.45, "density_g_per_cm3": 5.88, "formation_energy_eV_per_atom": -1.346, "band_gap_eV": 0.0, "magnetic_order": "none"}, "notes_on_the_results": {"notes": ["Relaxed ZrSe₂: space group P-3m1, 3 atoms in the primitive cell, 23.45 Å³ per atom, 5.88 g/cm³", "Neighbours: Zr has 6 Se at 2.68 Å [ZrSe₆ octahedron]. Se has 3 Zr at 2.68 Å. The shortest Zr–Zr distance is 3.71 Å.", "The strongest bonds, judged by their lengths, form layers, and the shortest contact between those is Se–Se at 3.44 Å.", "Formation energy: −1.346 eV per atom, from hcp Zr (space group P6_3/mmc) and trigonal Se (space group P3_121).", "Magnetism: no moments. No lower state came from starting with parallel spins.", "Band gap (revPBE+D3): none, as the valence and conduction bands overlap, by at least 0.15 eV. The density of states at the Fermi level, averaged over about 0.1 eV, is 0.06 per eV per atom."]}, "run_times": {"this_calculation": ["revPBE+D3 single point, 4 runs (3 atoms): from 2 s (144 k-points, spin-polarised) to 3 s (450 k-points, light settings) on 4 vCPUs, summing to 10 s.", "revPBE+D3 relaxation, 2 runs (3 atoms): 7 s (700 k-points, 5 steps) and 19 s (288 k-points, 8 steps) on 4 vCPUs.", "revPBE+D3 relaxation (3 atoms, 3,564 k-points, 6 steps): 15 s on 16 vCPUs (AMD EPYC).", "revPBE+D3 single point with band energies, 3 runs (3 atoms, 756 k-points): from 2 s (bands at 26 k-points) to 19 s (bands at 1,189 k-points) on 4 vCPUs, summing to 25 s.", "s-dftd3, D3 dispersion energies at several volumes (3 atoms): 1 s on 4 vCPUs (AMD EPYC).", "Together these used 8.1 vCPU-minutes."]}}